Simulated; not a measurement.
{"formula": "CsDyCdSe3", "space_group": "Cmcm", "property": "an insulator's quasiparticle gap, as photoemission measures it", "method": {"name": "G₀W₀, starting from the crystal as relaxed in r²SCAN+rVV10", "program": "dft", "settings": {"start": "r²SCAN"}, "as_run": ["G₀W₀ from r²SCAN, by the DFT code, on the structure that r²SCAN+rVV10 relaxed in the DFT code, with the screening's full dependence on frequency and without spin–orbit coupling or phonons."], "by_quantity": ["band gap, least direct gap: G₀W₀ from r²SCAN"], "in_general": "One step of many-body perturbation theory corrects a starting functional's band edges for screened exchange and correlation. Excitons, phonons and spin–orbit coupling, which usually lower absorption edges, are left out. Started from r²SCAN it averaged 0.1 eV above 24 simple solids' measured gaps, and started from HSE06 0.3, scattering by 0.2. From r²SCAN, shallow filled d levels left gaps too narrow, by 1.4 eV in CuCl and 0.5 in ZnO, probably partly because our basis is incomplete. The DFT code calculates the quasiparticle levels. Our own scripts extrapolate them in plane waves and k-points, interpolate the corrections onto the crystal's denser bands, and for heavy atoms may estimate spin–orbit coupling from its effect in r²SCAN.", "caveats": ["Our PAW files hold the 4f electrons of Dy in the core, as those of a trivalent ion, so its 4f moments and levels are left out unless a method treats that shell by name."]}, "notes": ["G₀W₀ from r²SCAN, by the DFT code, on the structure that r²SCAN+rVV10 relaxed in the DFT code, with the screening's full dependence on frequency and without spin–orbit coupling or phonons.", "The 4f electrons of Dy are held in the core, so this is the gap between the other bands, and any 4f level inside it is missed. There is no harder PAW file with that core, so every run has the usual one for Dy."], "values": {"band_gap_by_G₀W₀_from_r²SCAN_in_eV": 3.71, "least_direct_gap_by_G₀W₀_from_r²SCAN_in_eV": 3.71, "excess_of_the_least_direct_gap_over_the_band_gap_by_G₀W₀_from_r²SCAN_in_eV": 0}, "structure": {"cell": {"a": 4.239, "b": 15.825, "c": 11.058}, "sites": [["Cs", "4c", 0, 0.257, 0.25], ["Dy", "4a", 0, 0, 0], ["Cd", "4c", 0, 0.543, 0.25], ["Se", "4c", 0, 0.9407, 0.25], ["Se", "8f", 0, 0.3792, 0.5439]], "relaxed_in": "r²SCAN+rVV10", "starting_structure": "a measured one from the Crystallography Open Database"}, "notes_on_the_results": {"notes": ["Band gap by G₀W₀: 3.71 eV, direct, at Γ. In r²SCAN+rVV10 the conduction-band bottom lies elsewhere, at the zone-boundary point k = (0, 1, 0). G₀W₀ puts the band there 0.18 eV above its own bottom. Here k is in the reciprocal axes of the conventional cell.", "In r²SCAN without rVV10, G₀W₀'s two edge states lie 2.71 eV apart. With bare exact exchange in place of r²SCAN's exchange and correlation they would lie 8.8 eV apart, so screening takes back 5.1 eV. The quasiparticles' weights Z are 0.78 at the top and 0.81 at the bottom.", "Convergence: 20 k-points, with the screening and the empty bands cut off at 100 eV, give an unconverged 3.54 eV. Extrapolating the mesh, from 10 and 20 points, changes that by +0.02 eV. Extrapolating the basis, by runs with harder PAW files and cutoffs of up to 260 eV on a coarser mesh, and by a remainder that is fitted to higher cutoffs in small cells, changes it by +0.16 eV. The numerical error is about ±0.06 eV, mostly from the basis."], "on_the_method": {"caveats": ["The numerical error is about ±0.06 eV, mostly from the basis."], "uncertainty_of_the_calculation": {"band gap": "0.06 eV"}}}, "run_times": {"this_calculation": ["G₀W₀@r²SCAN quasiparticle energies with their ground state, 3 runs (12 atoms): from 29 s (4 k-points, 930 bands, 100 eV screening cutoff) to 69 s (10 k-points, 930 bands, 100 eV screening cutoff) on 4 vCPUs (AMD EPYC), summing to 2.7 min.", "G₀W₀@r²SCAN quasiparticle energies with their ground state, 2 runs (12 atoms): 60 s (20 k-points, 930 bands, 100 eV screening cutoff) and 66 s (4 k-points, 1,873 bands, 165 eV screening cutoff) on 16 vCPUs.", "G₀W₀@r²SCAN quasiparticle energies with their ground state (12 atoms, 4 k-points, 3,619 bands, 260 eV screening cutoff): 2.3 min on 60 vCPUs (AMD EPYC).", "r²SCAN+rVV10 single point with band energies (12 atoms, 24 k-points, bands at 8 k-points): 10 s on 4 vCPUs (AMD EPYC).", "Together these used 3.0 vCPU-hours."]}}